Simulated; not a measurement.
{"formula": "PbZnO3", "space_group": "R3c", "property": "band gap", "method": {"name": "HSE06, without phonons or spin–orbit coupling, but for the values that name the coupling", "program": "dft", "known_error": "In our tests on 31 oxides and halides of Zn, Cd, Ga, In, Ge, Sn or Sb, HSE06's gap was nearly always narrower than the measured one, by 0.55 eV on average."}, "notes": ["The change that spin–orbit coupling makes to the gap is from HSE06 made self-consistent with it."], "structure": {"cell": {"a": 5.429, "c": 14.352}, "sites": [["Pb", "6a", 0, 0, 0], ["Zn", "6a", 0, 0, 0.218], ["O", "18b", 0.042, 0.3595, 0.2749]], "relaxed_in": "r²SCAN", "starting_structure": "a calculated one from the Materials Project"}, "values": {"band_gap_eV": 1.17, "gap_type": "direct", "valence_top_at": "Γ", "conduction_bottom_at": "Γ", "least_direct_gap_eV": 1.17, "band_gap_with_spin_orbit_eV": 1.18, "least_direct_gap_with_spin_orbit_eV": 1.18}, "ground_state": {"method": "r²SCAN", "program": "dft", "energy_above_hull_meV_per_atom": 12, "band_gap_eV": 0.22, "band_gap_with_spin_orbit_eV": 0.22, "magnetic_order": "none"}, "notes_on_the_results": {"notes": ["The coupling changes the ground state's gap, and its direct gaps on average, by so little that the bands are taken not to be inverted by it."]}, "run_times": {"this_property": ["HSE06 single point with band energies (10 atoms, 5×5×5 k-mesh, bands at 3 k-points): 24 s on 16 vCPUs (AMD EPYC).", "HSE06+SOC single point (10 atoms, 5×5×5 k-mesh): 1.9 min on 16 vCPUs (AMD EPYC).", "Together these used 38 vCPU-minutes."]}}